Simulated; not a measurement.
{"formula": "TiFeZn", "space_group": "I4mm", "property": "magnetic ground state among collinear orders", "method": {"name": "r²SCAN", "program": "dft", "known_error": "On metals of V to Ni other than oxides and halides in our tests, it told rightly whether a magnet has a net moment or is an antiferromagnet in 82 of 96, made strong magnets' net moments 14% too large on average, and gave moments to 13 of 22 that have no magnetic order. Its competing phases and elements may have used any of our builds. Put on one zero, their energies agreed within 0.13 meV per atom in nine of ten, but about one magnetic run in fifty ended in another state."}, "notes": ["The moments are spins alone, and a site's is that within a sphere whose radius is about 0.4 of its atom's shortest bond.", "Moments that are too large can reverse the polarisation's sign, as they do in iron.", "r²SCAN puts the magnetic metals Cr, Fe and Co too low in energy beside many of their compounds, so one that has been made can seem unstable, most of all where that element is among its competing phases.", "In our tests r²SCAN made most magnetic metals' net moments too large, a few by over half. A weak moment can be several times too large, and even a large one may not be real."], "caution": "Some of these results are doubtful; see the notes after them.", "values": {"magnetic_order": "ferrimagnetic", "kind_of_order_is_decided_in_this_method": true, "net_moment_μB_per_formula_unit": 1.03, "magnetisation_T": 0.29, "site_moments_μB": {"Ti": -0.83, "Fe": 2.35, "Zn": -0.06}, "spin_polarisation_at_fermi_level_percent": -56, "list_of_orders": [{"order": "the ground state's order (spins opposed in all of the Fe–Ti pairs at 2.55 Å, all at 2.98 Å and none of the Fe–Fe pairs at 3.13 Å)", "energy_meV_per_magnetic_atom": 0}, {"order": "spins opposed in all of the Fe–Ti pairs at 2.55 Å, none at 2.98 Å and none of the Fe–Fe pairs at 3.13 Å (0.6 μB on Ti)", "energy_meV_per_magnetic_atom": 31}, {"order": "spins opposed in half of the Fe–Fe pairs at 3.13 Å (0.1 μB on Ti and 1.8 μB on Fe)", "energy_meV_per_magnetic_atom": 172}]}, "structure": {"cell": {"a": 3.133, "c": 8.512}, "sites": [["Ti", "2a", 0, 0, 0], ["Fe", "2a", 0, 0, 0.3505], ["Zn", "2a", 0, 0, 0.6851]], "relaxed_in": "r²SCAN", "starting_structure": "a calculated one from the Alexandria database"}, "ground_state": {"method": "r²SCAN", "program": "dft", "energy_above_hull_meV_per_atom": 125}, "notes_on_the_results": {"notes": ["By their coarse meshes of k-points, the list's energies can be several meV off.", "The polarisation is averaged over about 0.1 eV, and is negative since it favours the minority spin.", "This is the lowest state found from 15 collinear starts. The list's distances and energies, per Fe, are from rougher runs with fewer k-points, on the structure relaxed from parallel spins. Some spins of a parallel start turned over by themselves, so there is no relaxed parallel state to compare with. The list leaves out further states, from +248 up."]}}